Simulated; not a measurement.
{"property": "core-level binding energies and their shifts (XPS)", "molecule": "SiH3(NMe2)", "molecule_name": "(dimethylamino)silane", "structure_from": "One conformer of a single free molecule, which r²SCAN+rVV10 in our DFT code relaxed from the learned potential OrbMol's. Some such vapours are largely dimers, and some of these compounds may never have been made.", "series": ["Core levels of the dimethylaminosilanes, as free molecules, changing the number of amino groups", "Core levels of the monoaminosilanes, as free molecules, changing the amino group"], "definition": "A binding energy is the energy that takes one electron out of that atom's core shell, with the other electrons relaxed and the nuclei held, as in the main line of an X-ray photoelectron spectrum (XPS). It counts from the vacuum level. A shift is this line less the other, so that a positive one is a higher binding energy. Its initial-state part is the change in the depth of the shell's Kohn–Sham level without a hole, and its final-state part is the rest, which is negative where the hole is better screened. Satellites, multiplets and vibrations are left out.", "method": "Plane-wave PAW DFT in VASP 6.6.1, in r²SCAN, HSE06, RPBE and PBEsol, all on that one structure, with a cutoff of 450 eV, real-space projectors, Gaussian smearing of 0.05 eV and a cube 15 Å wide, with the Coulomb kernel cut off. The PAW files are Si_GW, H, C and N_GW. Each energy is the difference of two self-consistent total energies, with and without the hole (ΔSCF). The hole is spherical and has no spin, and the rest of the core is frozen. The runs have no spin. The electron leaves the molecule. With a hole the bands' fillings are held, with few or no empty bands, so VASP's warnings of too few bands and of their order are expected. The energy is minimised until a step gains under 3 meV, or for at most 40 steps (twice, if those still gain over 30), in PBEsol from the ground state's orbitals, and then in each other functional from the last one's. That aims at the state which grows out of the ground state, though where the hole pulls an empty level down, electrons can drift into it. Charges are Bader's, from critic2, and count the hole's own. They're only a rough guide to a shift, since a hole makes its atom's basin swell, and the border between two atoms of one element moves easily.", "scale": "The calculation gives only differences, so each functional is made to match one measured line of each element, which no shift depends on: Si 2p3/2 at 107.1 eV in SiH4 gas (our estimate from the 107.3 eV that Ozaki et al., 2016 give for Si 2p, which we take for the doublet's centre); C 1s at 290.84 eV in CH4 gas (as given by Wang and Chong, 2025); N 1s at 405.52 eV in NH3 gas (as given by Jana and Herbert, 2023).", "known_errors": "Our lab check was on free molecules. r²SCAN missed 90 measured shifts between two gases or two atoms of one by 0.14 eV on average, or 7% of their mean size (HSE06 by 0.16 eV, RPBE by 0.21 eV and PBEsol by 0.17 eV), and by 0.8 at most, and had the right sign in 86 of the 86 of 0.2 eV or more. That met our own marks. On the molecules by which we chose the PAW files, r²SCAN's shifts differed on average from those of all-electron PySCF, whose whole core relaxes, by 0.18 eV for Si (7%; 6 molecules; 0.11 eV in the final-state part alone), 0.05 eV for C (1%; 10 molecules; 0.03 eV in the final-state part alone) and 0.04 eV for N (1%; 8 molecules; 0.02 eV in the final-state part alone). A line also depends on its structure: bonds 0.02 Å shorter moved one molecule's Hf 4f by 0.22 eV.", "second_code": "PySCF repeated the shifts on the same structures, also with a spherical hole that has no spin, but always in the line's own shell, and with the whole core relaxed. Its r²SCAN has all electrons, scalar relativity (X2C), and Dyall's triple-zeta basis, with its core functions on the hole's atom. That missed 84 of our check's measured shifts by 0.14 eV on average, or 7%, where VASP's r²SCAN missed them by 0.13. Its CCSD(T) correlates the valence of a Hartree–Fock state, in which our own script holds the hole as a fixed potential. It has no relativity, and def2-TZVP, which is uncontracted on the hole's atom. That missed 59 of our check's measured shifts by 0.07 eV on average, or 3%, where VASP's r²SCAN missed them by 0.10.", "lines": [{"line": "Si 2p3/2", "atom": "Si1", "which_is": "Si bonded to 3 H and N", "atoms_like_it_with_itself": 1, "bond_lengths_ang": {"H": [1.48, 1.48, 1.5], "N": [1.72]}, "binding_energy_eV": {"r²SCAN": 106.71, "HSE06": 106.73, "RPBE": 106.66, "PBEsol": 106.68}, "shifts": [{"from": "free SiH4's Si bonded to 4 H", "eV": {"r²SCAN": -0.39, "HSE06": -0.37, "RPBE": -0.44, "PBEsol": -0.42}, "initial-state_part_in_r²SCAN_eV": -0.1, "final-state_part_in_r²SCAN_eV": -0.29}], "that_shift_in_PySCF": {"eV": {"r²SCAN": -0.44, "CCSD(T)": -0.38}}, "in_r²SCAN": {"bader_charge_without_and_with_the_hole_e": [2.73, 2.15]}}, {"line": "C 1s", "atom": "C2", "which_is": "C bonded to 3 H and N", "atoms_like_it_with_itself": 2, "bond_lengths_ang": {"H": [1.09, 1.1, 1.1], "N": [1.45]}, "binding_energy_eV": {"r²SCAN": 291.55, "HSE06": 291.55, "RPBE": 291.48, "PBEsol": 291.54}, "shifts": [{"from": "free CH4's C bonded to 4 H", "eV": {"r²SCAN": 0.71, "HSE06": 0.71, "RPBE": 0.64, "PBEsol": 0.7}, "initial-state_part_in_r²SCAN_eV": 1.27, "final-state_part_in_r²SCAN_eV": -0.56}], "that_shift_in_PySCF": {"eV": {"r²SCAN": 0.69, "CCSD(T)": 0.74}}, "in_r²SCAN": {"bader_charge_without_and_with_the_hole_e": [0.37, -0.75]}}, {"line": "N 1s", "atom": "N3", "which_is": "N bonded to 2 C and Si", "atoms_like_it_with_itself": 1, "bond_lengths_ang": {"C": [1.45, 1.45], "Si": [1.72]}, "binding_energy_eV": {"r²SCAN": 404.34, "HSE06": 404.37, "RPBE": 404.31, "PBEsol": 404.51}, "shifts": [{"from": "free NH3's N bonded to 3 H", "eV": {"r²SCAN": -1.18, "HSE06": -1.15, "RPBE": -1.21, "PBEsol": -1.01}, "initial-state_part_in_r²SCAN_eV": 0.3, "final-state_part_in_r²SCAN_eV": -1.48}], "that_shift_in_PySCF": {"eV": {"r²SCAN": -1.19, "CCSD(T)": -1.22}}, "in_r²SCAN": {"bader_charge_without_and_with_the_hole_e": [-1.57, -1.33]}}], "agreement_of_the_functionals": {"shifts_whose_sign_they_agree_on": 3, "shifts_whose_sign_they_disagree_on": 0, "their_mean_span": "0.11 eV, or 15% of the shifts' mean size"}, "structure": {"about": "In Å. The atoms with lines are numbered.", "atoms": ["Si1 0.00 0.00 0.00", "C2 2.54 -0.10 -1.06", "N3 1.41 -0.83 -0.53", "H 0.43 1.16 0.81", "H -0.82 -0.94 0.80", "H -0.87 0.53 -1.09", "C 1.30 -2.18 -1.06", "H 2.22 -2.74 -0.85", "H 1.15 -2.19 -2.15", "H 0.47 -2.71 -0.60", "H 3.47 -0.64 -0.85", "H 2.47 0.05 -2.15", "H 2.61 0.88 -0.59"]}, "run_times": ["a molecule's ground state and core hole in PySCF, in r²SCAN, 3 runs (13 atoms): 105 to 128 s each on 16 vCPUs (AMD EPYC).", "a molecule's ground state and core hole in PySCF, in CCSD(T), 3 runs (13 atoms): 249 to 300 s each on 16 vCPUs (AMD EPYC, Intel Xeon)."]}